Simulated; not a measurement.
{"formula": "Pu2O3", "space_group": "P-3m1", "property": "orbital make-up of the electronic states", "method": {"name": "r²SCAN+U (U = 1 eV on Pu), with Löwdin's projections of the states", "program": "dft", "known_error": "We haven't tested it with a U on an f shell, and without a U another choice of orbitals often changes a share by 10 to 60% of itself, and typically moves a centre by 0.1 eV, or by 0.3 for an early metal's d and 0.7 for a metal's p."}, "notes": ["The DFT code projects the states on free atoms' orbitals, made orthogonal by Löwdin's method, and our own script averages over energy, so counts and shares are approximate.", "A shell's centre is the mean energy of the middle 80% of its filled states, over all its element's atoms, and its marks are the means around their 10% and 90% points. Its count includes its share of the bonds, so a formally empty shell has one too.", "What a shell has below the lowest energy that is counted, as in the 2s bands of N, O and F, is left out, so its count can be short.", "Energies are from the valence-band top, and states are counted down to −12 eV. A shell may have gaps between its marks, so its centre is a mean and needn't be a level. Weight in a distant band can pull a mark far out, and the centre too.", "The U lowers the filled states of the shell that it acts on and raises the empty ones, so these figures depend on its size.", "In reality the 5f states of Pu are much changed by spin–orbit coupling and by correlation, which are left out, so their figures are only a rough guide.", "The shares of the highest filled and the lowest empty state are means over any states that are degenerate with them. Those within 0.3 eV can differ, since a flatter band nearby can outweigh that state.", "The rest of the states lies in shells that aren't named, such as most elements' outer s, or in no orbital, as between the atoms. Most metals' empty p shells aren't projected on, so their neighbours' counts and shares take in part of that weight.", "The d shell of Pu is wide enough to take in part of the neighbours' states, so its weight in the filled states can be too high.", "The remaining notes are on the crystal's structure and ground state.", "A real form can lie above another if it is made at high pressure or temperature. DFT can also misrank two forms, as r²SCAN puts rutile above anatase, and hcp Co above bcc.", "With spin–orbit coupling a gap in r²SCAN+U is usually too narrow, so it needn't be nearer the real one than the gap without.", "r²SCAN+U can choose the wrong magnetic order, or give one to a crystal that really has none."], "caution": "The crystal's structure or ground state is in some doubt; see the notes after the results.", "structure": {"cell": {"a": 3.84, "c": 5.921}, "sites": [["Pu", "2d", "1/3", "2/3", 0.2419], ["O", "1a", 0, 0, 0], ["O", "2d", "1/3", "2/3", 0.6452]], "relaxed_in": "r²SCAN+U (U = 1 eV on Pu)", "starting_structure": "a measured one from the Crystallography Open Database"}, "values": {"filled_shells": {"Pu 6d": {"electrons_per_atom": 1.2, "centre_eV": -4.59, "lower_mark_eV": -5.6, "upper_mark_eV": -2.6}, "Pu 5f": {"electrons_per_atom": 5.2, "centre_eV": -0.78, "lower_mark_eV": -2.9, "upper_mark_eV": -0.1}, "O 2p": {"electrons_per_atom": 4.7, "centre_eV": -4.08, "lower_mark_eV": -5.3, "upper_mark_eV": -2.8}}, "shares_within_0.3_eV_of_the_valence_band_top_percent": {"Pu 5f": 90, "O 2p": 7, "Pu 6d": 2, "the rest": 1}, "shares_within_0.3_eV_of_the_conduction_band_bottom_percent": {"Pu 5f": 82, "Pu 6d": 13, "O 2p": 3, "the rest": 1}, "shares_of_the_highest_filled_state_percent": {"Pu 5f": 91, "O 2p": 7, "Pu 6d": 1, "the rest": 1}, "shares_of_the_lowest_empty_state_percent": {"Pu 5f": 71, "Pu 6d": 21, "O 2p": 7, "the rest": 2}}, "ground_state": {"method": "r²SCAN+U", "program": "dft", "energy_above_hull_meV_per_atom": 45, "magnetic_order": "antiferromagnetic"}, "notes_on_the_results": {"notes": ["The remaining notes are on the crystal's structure and ground state.", "The crystal lies 45 meV per atom above another structure of this formula, one from the Materials Project in space group Ia-3.", "The ground state's moments on plutonium are the spins alone, without the orbital moments that spin–orbit coupling brings. The real moments on plutonium, and their order, may be quite different, or they may vanish.", "An order of the f orbitals shifts atoms by up to 0.04 Å, which is averaged out in the structure that is given.", "The electrons with a U may settle in several states, and this is the lowest that a search found in this cell."]}, "run_times": {"this_property": ["r²SCAN+U single point with density of states (10 atoms, 192 k-points, 1,445-point k-mesh for the density of states, spin-polarised): 47 s on 16 vCPUs (AMD EPYC)."]}}